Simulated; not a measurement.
{"material": "amorphous Ge₁₀Te₉₀", "family": "infrared chalcogenide glasses", "design": {"base": "Te", "second": "Ge", "second_percent": 10, "third": null, "third_percent": 0, "fourth": null, "fourth_percent": 0}, "nominal_atomic_percent": {"Ge": 10.0, "Te": 90.0}, "method": "A learned potential (a NEP) cooled 6 melts of about 100 atoms (starting temperature 1200 K) at 0.7 K/ps, under 0.3 GPa, and another, PET-MAD, annealed them. r²SCAN+rVV10 then relaxed each glass's atoms and volume at 0 K. The melts were cooled under a load, which was chosen to bring six trial glasses near their measured densities. So fast a quench leaves more disorder than a real glass has, and the composition may really crystallise or unmix. The cells were relaxed in r²SCAN+rVV10 at one k-point, without spin, first by VASP and then more tightly by our DFT code, which moved a cell's atoms by up to 1.67 Å. The density, the neighbours, the spectrum and HSE06's levels are our DFT code's, of the cells as it left them. The moduli, the formation energy and any dielectric constant are VASP's, of the cells as VASP had left them. A cell counts as relaxed if no force is over 0.15 eV/Å. A learned potential proposes how the ions follow a strain or a field, and directions in which it slides are pinned. That can leave one cell's modulus a fifth too high. The moduli are Voigt's averages, an upper bound. Neighbours are counted within 0.4 Å of the sum of their covalent radii but not across four-membered rings, and their means are over the atoms. The mean bond length averages each kind of bond's median. The formation energy is from the elements' crystals and molecules, whose runs had their own cutoff and k-meshes, with no correction. The electrons' responses are plain r²SCAN's. The spectrum is our DFT code's, of independent electrons on a 2×2×2 mesh, with the empty bands raised by HSE06's shift. Tauc's line is fitted where α is 100,000 to 400,000 per cm. The index is at 1550 nm, from that spectrum alone. The index leaves out the defects' absorption, below the Tauc gap or under 0.25 eV in r²SCAN. A nearly gapless cell's index can be a fifth from the others'. The gap between a cell's HSE06 levels is left out where its gap at Γ in r²SCAN+rVV10 is under 0.25 eV, as such a cell may have a lower state with spin. In plain r²SCAN the mean gap of the cells whose HSE06 gaps are given is 0.59 eV at Γ, but 0.40 eV on the spectrum's mesh, so a gap at Γ can overstate a cell's band gap.", "check_against_measurements": {"summary": "Against measurements on chalcogenide films and glasses, this method's mean error, and its root-mean-square error in a change, were: density 3% low and 4% (32 cases, and 1 with no value); Young's modulus 14% low and 20% (32 cases); index 7% high and 11% (18 cases); dielectric constant κ 4% high and 24% (8 cases, and 2 with no value); Tauc gap 22% low and 29% (27 cases). Over amorphous materials of all sorts, they were 1% high and 2% for 50 bond lengths, and 1% high and 13% for 53 coordination numbers. Between like materials the Tauc gap did no better than predicting no change. There were too few cases to judge dielectric constant κ. No formation energy or thermal conductivity was compared. The check didn't have our DFT code's relaxation, spectra and levels, so the errors with those are untested.", "properties": {"density": {"bar": "met", "least_change_taken_as_resolved": "10%"}, "Young's modulus": {"bar": "missed, with an error in a change of 20%, against a bar of 13% and 44% for predicting no change", "least_change_taken_as_resolved": "22%"}, "refractive index": {"bar": "missed, with an error in a change of 11%, against a bar of 3.5% and 22% for predicting no change", "least_change_taken_as_resolved": "13%"}, "mean bond length": {"bar": "missed, with an error in a change of 2.7% among films, against a bar of 2% and 22% for predicting no change", "least_change_taken_as_resolved": "4%"}, "mean coordination number": {"bar": "missed, with an error in a change of 13% (15% among films), against a bar of 10% and 69% for predicting no change", "least_change_taken_as_resolved": "17%"}}, "failed": {"Tauc gap, between like materials": "an error in a change of 29%, against a bar of 9% and 24% for predicting no change"}}, "density_g_per_cm3": {"mean": 5.579, "standard_error": 0.023, "cells": 6}, "youngs_modulus_gpa": null, "refractive_index": null, "tauc_gap_ev": {"mean": 0.605, "standard_error": 0.044, "cells": 6}, "mean_coordination": {"mean": 2.387, "standard_error": 0.016, "cells": 6}, "mean_bond_length_angstrom": {"mean": 2.77, "standard_error": 0.005, "cells": 6}, "formation_energy_ev_per_atom": {"mean": 0.107, "standard_error": 0.002, "cells": 6}, "reuss_lower_bound_on_youngs_modulus_gpa": null, "neighbours": {"Ge": {"Ge": {"number": 0.1, "median_distance_angstrom": 2.507}, "Te": {"number": 3.733, "median_distance_angstrom": 2.633}}, "Te": {"Ge": {"number": 0.415, "median_distance_angstrom": 2.633}, "Te": {"number": 1.811, "median_distance_angstrom": 2.835}}}, "spectrum": {"note": "Near and below the gap it includes the defect states that so fast a quench leaves. There one cell's transition can dominate, and so coarse a mesh can exaggerate it. Points that those lowest transitions dominate are left out.", "photon_energy_ev": [0.1, 1.1, 1.6, 2.1, 2.6, 3.1, 3.6], "epsilon_2": [0.0, 9.579, 17.336, 20.977, 19.352, 15.556, 11.425]}, "each_cells_hse06_gap_between_levels_at_gamma_ev": [0.94, null, null, 0.834, 0.896, null], "hse06_shift_of_the_spectrum_ev": 0.292, "each_cells_refractive_index": null, "notes_on_the_results": {"why_null": "Values of youngs_modulus_gpa, reuss_lower_bound_on_youngs_modulus_gpa, refractive_index and each_cells_refractive_index that aren't known to be sound are left out.", "remarks": ["Cell 1 gave no response to a field. The electrons didn't reach self-consistency.", "Cell 2 gave no response to a field. As VASP had left it, its gap in r²SCAN is under 0.25 eV, which is too narrow for a finite field.", "Cell 3 gave no response to a field. As VASP had left it, its gap in r²SCAN is under 0.25 eV, which is too narrow for a finite field.", "Cell 4 gave no response to a field. As VASP had left it, its Born charges missed their sum rule by over 0.1 e an atom, as a stalled run's can, and it is left out.", "HSE06's highest filled and lowest empty levels at Γ may be a defect's.", "HSE06's shift is how much further apart it puts the six levels on each side of the gap, on average, than r²SCAN does.", "Tauc's line is fitted to the cells' mean r²SCAN spectrum of independent electrons, raised by HSE06's shift, where α is 100,000 to 400,000 cm⁻¹.", "The cells that have a spectrum have a mean density of 5.579 g/cm³."]}, "run_times": ["melt and quench on a learned NEP in LAMMPS, and an anneal on PET-MAD-S 1.6, 6 runs (100 atoms): 616 to 1,425 s each on 4 vCPUs (AMD EPYC, Intel Xeon).", "r²SCAN+rVV10 relaxation in our DFT code, 6 runs (100 atoms): 222 to 1,266 s each on 8 vCPUs (Intel Xeon).", "r²SCAN optical spectrum and HSE06 levels in our DFT code, 6 runs (100 atoms): 163 to 391 s each on 16 vCPUs (AMD EPYC, Intel Xeon)."]}